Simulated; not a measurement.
{"formula": "BaCoF4", "space_group": "Cc", "property": "surface energy and band edges", "of": {"face": "(0 1 0)", "terminations": ["F, with F at 0.49 Å and Ba at 0.79 Å beneath it as cut", "F, with F at 0.49 Å and Ba at 0.79 Å beneath it as cut"]}, "method": {"name": "r²SCAN+U (U = 2.3 eV on Co) on a slab, with HSE06 for the band edges that are marked so", "program": "dft", "known_error": "Magnets with a gap are untested, and on ten faces of other crystals ionisation energies were on average 0.8 eV too low in r²SCAN and 0.4 eV off in HSE06, and up to 1.7 and 1.1 too low. No slab in those tests had a U."}, "notes": ["The slab was started in the crystal's magnetic order, and no other was tried at the face.", "The band edges are the crystal's own, and leave out the face's states in the gap, which either side may hold.", "The moments are sizes, for each element's outermost atoms, however deep those lie. Each is within a sphere whose radius is about 0.4 of its atom's shortest bond, so a change in that bond at the face changes the value by that alone.", "The cut breaks 16.2 Ba–F (2.64 to 3.05 Å) bonds per nm², for the two new faces together.", "The slab's two sides end in the same planes, but their atoms may lie differently, so its energy and stress are their means, and any pair of numbers has one for each.", "In the slab's middle, the orbitals that have a U started from the crystal's own filling. Near its faces they went on from a thinner slab's, which had started from that too. The free atoms were slightly shaken. The outer ions' other fillings weren't searched, and one may lie lower.", "The slab is bare and stoichiometric. A learned potential (PET-OMat) chose its cut and starting positions, from which r²SCAN+U relaxed it, with its middle held. A reconstruction may have been missed.", "The remaining notes are on the crystal's structure and ground state.", "In our tests on five chlorides and bromides, the gap in r²SCAN with a U was up to 1.5 eV too narrow. We have tested no fluoride, whose gap may be several eV too narrow.", "r²SCAN+U can choose the wrong magnetic order, or give one to a crystal that really has none.", "With a U, an order of the d orbitals can distort a crystal far more than it really does."], "caution": "Some of these results are doubtful; see the notes after them.", "structure": {"cell": {"a": 4.2, "b": 14.545, "c": 5.871, "beta": 90.08}, "sites": [["Ba", "4a", 0, 0.1463, 0], ["Co", "4a", 0.0032, 0.412, 0.9578], ["F", "4a", 0.0001, 0.3335, 0.2349], ["F", "4a", 0.0028, 0.0781, 0.4493], ["F", "4a", 0.0071, 0.4714, 0.6397], ["F", "4a", 0.4976, 0.2004, 0.2588]], "relaxed_in": "r²SCAN+U (U = 2.3 eV on Co)", "starting_structure": "a measured one from the Crystallography Open Database", "slab": {"atoms": 72, "thickness_A": 21.8, "surface_cell": {"a": 5.87, "b": 8.4, "gamma": 90.1}}}, "values": {"mean_surface_energy_J_per_m2": 0.35, "ionisation_energy_eV": [6.41, 6.42], "electron_affinity_eV": [2.45, 2.45], "ionisation_energy_hse06_eV": [6.94, 6.94], "electron_affinity_hse06_eV": [1.8, 1.8], "empty_surface_states_below_conduction_bottom_eV": 0.13, "mean_tensile_surface_stress_averaged_over_directions_N_per_m": 0.4, "outer_atoms_move_out_from_slab_middle_A": [{"F": -0.08}, {"F": -0.08}], "moment_within_spheres_of_topmost_atoms_μB": [{"Co": 2.6}, {"Co": 2.6}], "their_moment_within_spheres_in_the_crystal_μB": [{"Co": 2.61}, {"Co": 2.61}]}, "ground_state": {"method": "r²SCAN+U", "program": "dft", "energy_above_hull_meV_per_atom": 2, "magnetic_order": "antiferromagnetic"}, "notes_on_the_results": {"notes": ["In HSE06 the crystal and the slab may have their open shells in different states, so its band edges are less sure.", "The remaining notes are on the crystal's structure and ground state.", "The crystal's structure is within 0.1 Å of space group Cmc2_1.", "The crystal's relaxation began in space group Cmc2_1 with 12 atoms in the primitive cell, and didn't keep that symmetry."]}, "run_times": {"this_property": ["The learned potential PET-OMat, first guess at the structure, which DFT may not use (24 atoms): 12 s on 4 vCPUs (AMD EPYC).", "The learned potential PET-OMat, screening and relaxations of candidate slabs, 5 runs: from 8 s (at most 96 atoms) to 9.8 min (at most 96 atoms, 12 faces) on 16 vCPUs (AMD EPYC), summing to 15 min.", "r²SCAN+U single point, 19 runs (spin-polarised): from 21 s (24 atoms, 48 k-points) to 40 min (192 atoms, 4 k-points, cell with vacuum) on 16 vCPUs, summing to 90 min.", "r²SCAN+U single point, 2 runs (spin-polarised, cell with vacuum): 24 min (192 atoms, 4 k-points) and 25 min (120 atoms, 42 k-points) on 32 vCPUs (AMD EPYC).", "r²SCAN+U relaxation in a fixed cell, 9 runs (spin-polarised): from 51 s (24 atoms, 36 k-points, 5 steps) to 30 min (120 atoms, 3 k-points, cell with vacuum, 9 steps) on 16 vCPUs (AMD EPYC), summing to 69 min.", "r²SCAN+U relaxation in a fixed cell (192 atoms, 3 k-points, spin-polarised, cell with vacuum, 6 steps): 9.2 min on 32 vCPUs (AMD EPYC).", "r²SCAN+U single point with band energies, 5 runs (spin-polarised): from 12 s (24 atoms, 24 k-points, bands at 1 k-point) to 22 min (192 atoms, 4 k-points, bands at 14 k-points, cell with vacuum) on 16 vCPUs (AMD EPYC), summing to 33 min.", "HSE06 single point with band energies (24 atoms, 18 k-points, bands at 3 k-points, spin-polarised): 98 s on 16 vCPUs (AMD EPYC).", "HSE06 single point, 2 runs (48 atoms, 6 k-points, spin-polarised, cell with vacuum): 2.4 to 2.5 h each on 16 vCPUs (AMD EPYC).", "HSE06 single point, out of memory (120 atoms, 3 k-points, spin-polarised, cell with vacuum): 28 s on 16 vCPUs (AMD EPYC).", "Together these used 165 vCPU-hours.", "These runs were for 5 cuts of its faces together."]}}